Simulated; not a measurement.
{"material": "P4/mmm FePt(101) on R-3m Bi(0001)", "family": "joints between two conductors", "design": {"substrate": "Bi", "film": "FePt", "fit": 1}, "method": "One abrupt interface between two stoichiometric slabs in vacuum, at 0 K, with the film strained to the substrate. Indices are on the axes of each space group's standard setting. Each crystal was relaxed beforehand in r²SCAN+rVV10 in VASP. The learned potential PET-MAD ranked its faces and endings, and with D3 chose the arrangement, and but for magnetic metals and some other magnets set the film's thinning and inner displacements and each slab's far face, which DFT holds as they are. r²SCAN+rVV10 in our DFT code (PAW, 480 eV, dipole correction) relaxed up to 6 Å on each side of the interface, and the same atoms of each slab alone, for up to three pairs of endings. The values are those of the pair with the highest work of separation less the cost of its two cuts, which is the potential's less what the bare slabs gain in DFT.", "check_against_measurements": {"summary": "The works were compared with published values for 30 pairs. The 6 pairs of solid elements, whose values rest on estimated surface energies, were 0.27 J/m² off (root mean square), but the 24 of a metal on a carbide, nitride or boride, mostly measured as liquid drops and then raised by 28% (the median by which the solid metals' calculated surface energies exceed their liquids' measured surface tensions), were 1.3 J/m² too high on average, and their differences hardly beat predicting none (1.15 against 1.26 J/m²). The work functions of 41 faces, nearly all of elements, were 0.31 eV off, and 0.11 eV too low on average. Works between other compounds, and the distance, are unchecked. About a fifth of the library was added after this comparison: most of its magnets, ordered alloys and semimetals, every crystal of over 24 atoms, and those with Pr, Nd or a noble gas.", "properties": {"work of separation": {"bar": "missed, with an error in a change of 1.18 J/m², against a bar of 0.45 and 1.44 for predicting no change", "least_change_taken_as_resolved": "1.45 J/m²"}, "contact potential": {"bar": "missed, with an error in a change of 0.41 eV, against a bar of 0.30 and 0.82 for predicting no change", "least_change_taken_as_resolved": "0.45 eV"}}}, "warnings": ["Nothing tests how far the two crystals would react in time, or whether this interface could be grown. Other faces, endings or oxygen contents can give very different values."], "caution": "Some of these results are doubtful; see the notes after them.", "substrate": {"formula": "Bi", "space_group": "R-3m", "lattice_lengths_A": [4.524, 4.524, 12.052], "face": "(0001)", "cells_in_the_ending": 1, "outer_planes_before_relaxing": "Bi, Bi at 1.6 Å", "bare_work_function_eV": 4.14}, "film": {"formula": "FePt", "space_group": "P4/mmm", "lattice_lengths_A": [2.727, 2.727, 3.709], "face": "(101)", "cells_in_the_ending": 1, "outer_planes_before_relaxing": "FePt, FePt at 2.2 Å", "on_the_relaxed_bare_face": "each element's outermost atom lies at a depth of 0.0 Å for Fe and 0.3 Å for Pt", "note": "The lattice lengths are the unstrained crystal's, and the bare levels the strained film's.", "bare_work_function_eV": 4.8}, "fit": "3 cells of FePt(101) on 2 of Bi(0001), with [10-1] along [1-210], in 35.4 Å² and 48 atoms; the film is strained by −1.7% and −4.2% in the plane and +3.3% along its normal", "values": {"work_of_separation_J_per_m2": 1.22, "shortest_distance_across_A": 2.83, "contact_potential_eV": 0.66}, "standard_errors": {}, "definitions": {"work_of_separation_J_per_m2": "The energy to part the interface into two relaxed slabs, with the film still strained.", "shortest_distance_across_A": "The shortest distance between an atom of the substrate and one of the film.", "contact_potential_eV": "The film's work function less the substrate's, on the bare faces that join."}, "search": ["the learned potential PET-MAD, with D3's dispersion, relaxed 32 placings, and has a work of separation of 1.32 J/m² for this one", "Bi ends, before relaxing and in one cell of its face, in Bi, Bi at 1.6 Å", "FePt ends, before relaxing and in one cell of its face, in FePt, FePt at 2.2 Å", "FePt's (101) is (111) on the fcc-like axes that are often used for it", "the potential has no spin, and was given Cr in place of Fe", "in the search, ferromagnetic FePt kept its bulk's structure throughout"], "other_endings": [], "bonding": "shortest distance across 2.83 Å (Pt–Bi, the film's atom first); contacts within 1.17 times their covalent radii and 0.7 Å of both atoms' shortest: Pt–Bi 8.5 per nm² at 2.83–2.86 Å, Fe–Bi 8.5 per nm² at 2.92–3.00 Å", "structure": {"cell_A": [[4.524, 0.0, 0.0], [0.0, 7.835, 0.0], [0.0, 0.0, 38.4]], "symbols": "Bi Bi Bi Bi Bi Bi Bi Bi Bi Bi Bi Bi Fe Pt Fe Pt Fe Pt Fe Pt Fe Pt Fe Pt Fe Pt Fe Pt Fe Pt Fe Pt Fe Pt Fe Pt Fe Pt Fe Pt Fe Pt Fe Pt Fe Pt Fe Pt", "substrate_atoms": 12, "positions_from_the_learned_potential_A": [[4.52, 2.62, 7.41], [2.25, 3.92, 9.01], [2.26, 1.3, 11.56], [0.0, 2.61, 13.17], [0.11, 0.04, 15.47], [2.35, 1.32, 17.19], [2.26, 6.53, 7.41], [4.52, 0.01, 9.01], [4.52, 5.22, 11.56], [2.26, 6.52, 13.19], [2.07, 3.93, 15.5], [4.36, 5.28, 17.15], [4.26, 5.2, 30.99], [2.0, 6.5, 30.99], [1.32, 5.2, 28.72], [3.58, 6.5, 28.72], [2.91, 5.2, 26.45], [0.65, 6.5, 26.45], [4.5, 5.2, 24.18], [2.23, 6.5, 24.18], [1.56, 5.2, 21.91], [3.82, 6.5, 21.91], [3.15, 5.2, 19.64], [0.89, 6.5, 19.64], [4.26, 7.81, 30.99], [2.0, 1.28, 30.99], [1.32, 7.81, 28.72], [3.58, 1.28, 28.72], [2.91, 7.81, 26.45], [0.65, 1.28, 26.45], [4.5, 7.81, 24.18], [2.23, 1.28, 24.18], [1.56, 7.81, 21.91], [3.82, 1.28, 21.91], [3.15, 7.81, 19.64], [0.89, 1.28, 19.64], [4.26, 2.58, 30.99], [2.0, 3.89, 30.99], [1.32, 2.58, 28.72], [3.58, 3.89, 28.72], [2.91, 2.58, 26.45], [0.65, 3.89, 26.45], [4.5, 2.58, 24.18], [2.23, 3.89, 24.18], [1.56, 2.58, 21.91], [3.82, 3.89, 21.91], [3.15, 2.58, 19.64], [0.89, 3.89, 19.64]], "relaxed_positions_A": [[4.52, 2.62, 7.41], [2.25, 3.92, 9.01], [2.26, 1.3, 11.56], [0.02, 2.62, 13.22], [-0.06, -0.08, 15.5], [2.16, 1.27, 17.17], [2.26, 6.53, 7.41], [4.52, 0.01, 9.01], [4.52, 5.22, 11.56], [2.23, 6.54, 13.2], [2.33, 3.88, 15.52], [4.64, 5.18, 17.24], [4.28, 5.18, 30.91], [2.02, 6.49, 30.91], [1.35, 5.18, 28.64], [3.61, 6.49, 28.64], [2.94, 5.18, 26.37], [0.67, 6.49, 26.37], [4.51, 5.18, 24.12], [2.24, 6.49, 24.14], [1.51, 5.19, 21.9], [3.78, 6.49, 21.91], [3.06, 5.18, 19.7], [0.86, 6.49, 19.66], [4.28, 7.8, 30.91], [2.02, 1.27, 30.91], [1.35, 7.8, 28.64], [3.61, 1.27, 28.64], [2.94, 7.8, 26.37], [0.67, 1.27, 26.37], [4.52, 7.8, 24.11], [2.25, 1.27, 24.14], [1.5, 7.79, 21.9], [3.77, 1.27, 21.89], [3.08, 7.79, 19.7], [0.8, 1.27, 19.65], [4.28, 2.57, 30.91], [2.02, 3.88, 30.91], [1.35, 2.57, 28.64], [3.61, 3.88, 28.64], [2.94, 2.57, 26.37], [0.67, 3.88, 26.37], [4.52, 2.57, 24.12], [2.24, 3.88, 24.15], [1.5, 2.57, 21.91], [3.78, 3.88, 21.93], [3.07, 2.57, 19.71], [0.84, 3.87, 19.67]], "largest_force_eV_per_A": 0.074}, "notes_on_the_results": {"warnings": ["Bi has few states at its Fermi level, which its faces, strain or doping can therefore move, and it's calculated without spin–orbit coupling."]}, "run_times": ["structure search with the learned potential PET-MAD and D3 (48 atoms): 91 s on 16 vCPUs (AMD EPYC).", "r²SCAN+rVV10 relaxation of a slab in our DFT code, 3 runs (12 to 48 atoms): 23 to 252 s each on 16 vCPUs (AMD EPYC).", "r²SCAN+rVV10 single point of a slab in our DFT code (48 atoms): 2,070 s on 60 vCPUs (Intel Xeon).", "r²SCAN+rVV10 single point of a slab in our DFT code, 2 runs (12 to 36 atoms): 36 to 160 s each on 16 vCPUs (AMD EPYC, Intel Xeon)."]}